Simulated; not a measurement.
{"formula": "LuAgPb", "space_group": "P-62m", "property": "surface energy and work function", "of": {"face": "(1 1 -2 1)", "terminations": ["half a plane of AgPb, with Lu at 0.41 Å beneath it as cut", "half a plane of AgPb, with 2 Pb at 1.42 Å beneath it as cut"]}, "method": {"name": "r²SCAN on a slab", "program": "dft", "known_error": "In our r²SCAN tests, work functions were 0.2 eV too low on average and up to 0.7 (37 faces of 16 crystals), and five elements' mean surface energies within 21% of measurement; compounds' are untested."}, "notes": ["The surface stress is rough: in our test on one face of a metal, it went from 0.8 to 1.9 N/m with the mesh and the thickness.", "The cut leaves half of one plane on each side, and a face that ends in a whole plane can have very different values.", "The cut breaks 13.4 Lu–Ag (3.28 to 3.56 Å), 10.1 Lu–Pb (3.14 to 3.18 Å), 8.1 Ag–Pb (2.84 to 2.89 Å), 5.4 Lu–Lu (3.81 Å) and 1.3 Ag–Ag (3.16 Å) bonds per nm², for the two new faces together.", "The slab's two sides differ, so its energy and stress are their means, and any pair of numbers is in the order of the terminations.", "The slab is bare and stoichiometric. A learned potential (PET-OMat) chose its cut and starting positions, from which r²SCAN relaxed it, with its middle held. A reconstruction may have been missed, and no other thickness was tried.", "The values leave out spin–orbit coupling.", "The remaining notes are on the crystal's structure and ground state.", "A real form can lie above another if it is made at high pressure or temperature. DFT can also misrank two forms, as r²SCAN puts rutile above anatase, and hcp Co above bcc."], "caution": "The crystal's structure or ground state is in some doubt; see the notes after the results.", "structure": {"cell": {"a": 7.399, "c": 4.48}, "sites": [["Lu", "3f", 0.43, 0, 0], ["Ag", "3g", 0.7536, 0, 0.5], ["Pb", "1a", 0, 0, 0], ["Pb", "2d", "1/3", "2/3", 0.5]], "relaxed_in": "r²SCAN", "starting_structure": "a calculated one from the Materials Project", "slab": {"atoms": 72, "thickness_A": 11.4, "surface_cell": {"a": 8.65, "b": 17.3, "gamma": 84.4}}}, "values": {"mean_surface_energy_J_per_m2": 1.02, "work_function_eV": [3.93, 4.23], "mean_tensile_surface_stress_averaged_over_directions_N_per_m": 1.3, "outer_atoms_move_out_from_slab_middle_A": [{"Ag": -0.38, "Pb": 0.26}, {"Ag": -0.14, "Pb": 0.15}]}, "ground_state": {"method": "r²SCAN", "program": "dft", "energy_above_hull_meV_per_atom": 20, "magnetic_order": "none"}, "notes_on_the_results": {"notes": ["Another cut of this face gives 0.95 J/m², as the mean of its two sides.", "The remaining notes are on the crystal's structure and ground state.", "The crystal lies 20 meV per atom above another structure of this formula, one built by analogy with a form of HoAgPb, in space group P6_3mc."]}, "run_times": {"this_property": ["The learned potential PET-OMat, first guess at the structure, which DFT may not use (9 atoms): 7 s on 4 vCPUs (AMD EPYC).", "The learned potential PET-OMat, screening and relaxations of candidate slabs, 4 runs (at most 112 atoms): from 21 s (1 face) to 7.2 min (11 faces) on 16 vCPUs, summing to 12 min.", "r²SCAN relaxation in a fixed cell, 6 runs (cell with vacuum): from 49 s (18 atoms, 45 k-points, 5 steps) to 19 min (72 atoms, 15 k-points, 8 steps) on 16 vCPUs (Intel Xeon), summing to 29 min.", "r²SCAN single point, 8 runs: from 43 s (27 atoms, 64 k-points, cell with vacuum) to 14 min (72 atoms, 28 k-points, cell with vacuum) on 16 vCPUs (Intel Xeon), summing to 30 min.", "r²SCAN single point, 3 runs (9 atoms): from 53 s (960 k-points) to 4.2 min (1,127 k-points) on 4 vCPUs (Intel Xeon), summing to 9.1 min.", "Together these used 19 vCPU-hours.", "These runs were for 6 cuts of its faces together."]}}